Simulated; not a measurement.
{"formula": "MoS2", "space_group": "P6_3/mmc", "property": "point defect", "of": {"defect": "interstitial F"}, "method": {"name": "r²SCAN+rVV10 supercell at one k-point, searched from several starting structures in PBEsol, corrected for its size, and set against HSE06's band edges, with the energies of the states that are stable or nearly so from a larger supercell of 114 atoms", "program": "VASP 6.6.1, with our DFT code for the band edges and the permittivity, and pydefect 0.10.1 for the correction", "known_error": "This sort of defect wasn't checked systematically, but donors' levels deeper than 0.1 eV were 0.4 eV from measured ones on average, and anion vacancies' 0.6 eV; formation energies were 0.5 eV off for Schottky and Frenkel pairs, nearly all in halides, and a like calculation of neutral oxygen vacancies was 0.8 eV off; those tests had no larger supercell."}, "notes": ["Charges from +1 to −1 were calculated, in a supercell of 54 atoms whose images lie 9.5 Å apart. There, at one mean-value k-point, away from Γ, VASP relaxed eleven defect structures with PBEsol, and then, with r²SCAN+rVV10, the best at each charge that the defect held. A relaxation stops, often at its first step in the second functional, once it is predicted to gain under 4 meV more in the first or 8 meV in the second, and that gain is counted. One that runs out of steps may have up to 50 meV left. The size correction (after Kumagai and Oba) uses a static permittivity of 5.8 to 14.8 by axis.", "F₂ is taken as no richer than at 1000 K and 1 bar, and all else is at 0 K.", "Only its likeliest places were calculated, so a lower one may have been missed. Only the nearest neighbours are listed, so longer bonds may be left out."], "caution": "Some of these results are doubtful; see the notes after them.", "values": {"host_band_gap_eV": 1.47, "stable_charges": [1, -1], "further_charges_may_be_stable": true, "transition_levels": [{"charges": "+1/-1", "above_valence_band_eV": 0.17, "below_conduction_band_eV": 1.31}], "formation_energy_with_fermi_level_at_valence_band_top_eV": {"+1": 2.13, "-1": 2.46}, "formation_energy_with_fermi_level_in_mid_gap_eV": 1.72, "growth_for_these_energies": {"favours_the_defect": "most", "chemical_potentials_from_elements_at_0_K_eV": {"F": -2.66}, "in_equilibrium_with": ["elemental S", "solid MoF₆ from the Materials Project"]}}, "structure": {"cell": {"a": 3.173, "c": 12.435}, "sites": [["Mo", "2c", "1/3", "2/3", 0.25], ["S", "4f", "1/3", "2/3", 0.6249]], "relaxed_in": "r²SCAN+rVV10", "starting_structure": "a measured one from the Crystallography Open Database"}, "ground_state": {"method": "r²SCAN+rVV10", "program": "our DFT code", "energy_above_hull_meV_per_atom": 0, "magnetic_order": "none"}, "notes_on_the_results": {"notes": ["Aligned by the mean electrostatic potential, HSE06's valence-band top lies 0.28 eV below r²SCAN+rVV10's, and its conduction-band bottom 0.18 eV above r²SCAN+rVV10's, whose gap is 1.02 eV with the supercell's settings. Unless it is said below, a deep level stays put while those edges move, so its depth changes by that edge's shift.", "With r²SCAN+rVV10, VASP also relaxed the states that are stable or nearly so in a larger supercell, of 114 atoms whose images lie 13.8 Å apart, and corrected them likewise. That changed their energies by −0.04 eV at +1, −0.01 eV at 0 and +0.07 eV at −1. The results include those changes, while the structures and any other state's energy are the first cell's. Counting from the valence-band top, the first cell alone gave (+1/−1) at 0.11 eV.", "The level (+1/−1) takes more than one electron at once, but there the charge 0 lies 0.08 eV higher by a hydrogen-like estimate, so near that a negative U isn't shown.", "At a charge of −1, it has 6 S at 2.45 to 2.49 Å. At a charge of +1, it has 1 S at 1.61 Å.", "From its element at 0 K, whatever else that would form, it costs 2.66 eV less.", "The functionals r²SCAN+rVV10 and HSE06 agree that this defect can turn positive (a donor level) or negative (an acceptor level), and that it is stable at a charge of +1 and −1. A level counts here however deep it is, and needn't dope the crystal. Further charges may be stable in r²SCAN+rVV10. The one level that can be compared is (+1/−1): r²SCAN+rVV10 and HSE06 put it 12% and 19% of the way up their gaps, and differ by 7% of the gap. These results aren't independent: the hybrid starts from r²SCAN+rVV10's structures and spins and tries no other charge, and r²SCAN+rVV10 takes HSE06's band edges. The defect wasn't calculated in DD-RSH-CAM.", "Across a series of dopants between the atoms in this crystal, r²SCAN+rVV10 and HSE06 mostly agree on the trend of the levels that both give as values. Among 18 dopants, 64 pairs of those levels have the same charges and lie at least 5% of the gap apart in some functional, and both put 55 of these pairs in the same order. That leaves out any level that one of them doesn't settle, on which they may agree less. On whether a dopant can turn positive, negative, both or neither anywhere in the gap, they agree for 22 of the 23 whose stable charges both give. DD-RSH-CAM has too few of those levels to be compared.", "The remaining notes are on the crystal's structure and ground state.", "At its size, the gap in r²SCAN+rVV10 is typically 20 to 40% too narrow, by our tests, and can be under half the real one."]}, "run_times": {"this_property": ["Our DFT code, r²SCAN single point, 2 runs (6 atoms): 4 s (98 k-points) and 9 s (432 k-points) on 4 vCPUs (Intel Xeon).", "Our DFT code, r²SCAN single point with band energies, 4 runs (6 atoms): from 7 s (98 k-points, bands at 8 k-points) to 11 s (98 k-points, bands at 79 k-points) on 4 vCPUs (Intel Xeon), summing to 34 s.", "Our DFT code, HSE06 single point with band energies (6 atoms, 243 k-points, bands at 4 k-points): 47 s on 16 vCPUs (Intel Xeon).", "Our DFT code, r²SCAN DFPT Γ-point phonons, permittivity and Born charges with their ground state (6 atoms, 243 k-points, further k-points of its own for the field's response): 12 s on 16 vCPUs (Intel Xeon).", "pydefect, finite-size charge corrections, 13 runs: 2 to 3 s each on 4 vCPUs (AMD EPYC), summing to 32 s.", "Its runs, timed or not, include those on the perfect crystal, and any on an element, but not those behind its hull of competing phases."]}}